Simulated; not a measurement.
{"material": "amorphous Ca₀.₆Si₀.₄O₁.₂N₀.₁₃ on 4H-SiC", "family": "amorphous insulators on GaN and silicon carbide", "design": {"channel": "4H-SiC", "host": "Ca", "guest": "Si", "share": 0.4, "nitrogen": 0.1}, "what": "one periodic stack of amorphous Ca₀.₆Si₀.₄O₁.₂N₀.₁₃ and 4H-SiC(0001), with two interfaces", "formula": "Ca28C120H24N8O66Si139", "method": "Quenched from the melt with the learned potential PET-MAD, and partly relaxed in r²SCAN with the channel's inner planes held. The barriers use this stack's line-up, HSE06 edges for the channel, and dielectric-dependent PBE0 edges for the vibrating glass. The channel is two mirrored halves, whose backs are capped with hydrogen and face each other across a gap.", "check_against_measurements": {"summary": "Barriers for holes were compared with 18 photoemission values from three groups, mostly of simple oxides on GaN. A change of insulator within one group's values was 0.63 eV off, against 1.03 eV for predicting no change, but among the metal oxides alone it was hardly better than predicting no change. Barriers for electrons failed the same check (1.6 eV off, no better than no change), and oxynitrides, the interface's own dipole and the other properties are unchecked.", "properties": {"barrier for holes": {"bar": "missed, with an error in a change of 0.63 eV, where 0.5 was allowed and predicting no change gives 1.03", "least_change_taken_as_resolved": "0.65 eV"}}, "failed": {"barrier for electrons": "an error in a change of 1.63 eV, against a bar of 0.50 and 1.60 for predicting no change"}}, "known_limit": "Against 12 measured cases on GaN and SiC, ten of this method's conduction edges were within about 0.8 eV, as often high as low. MgO's was about 3 eV too low, and that of an oxide of Al and Ti 1.5 eV too high. So a change in the barrier for electrons between insulators was no better than predicting none.", "caveats": ["By our own rule, a cell is partly crystallised if its cations' strongest Bragg peak is over half a perfect crystal's. Glassy ones have 0.15 to 0.4 of it, and some lie between.", "The hybrid's gaps of these glasses can miss those of real films by about 2 eV either way. Silica's is 9.9 eV against a measured 8.9 (Afanas'ev and Stesmans, 2000), and MgO's barriers on GaN are 2.3 eV for holes and 0.1 for electrons, against a measured 1.2 and 2.8 (Supardan and colleagues, 2019)."], "quench_ps": 13.8, "partly_crystallised": false, "strongest_bragg_peak_of_the_cations": 0.19, "barriers_ev": {"electrons": -0.856, "holes": 3.729}, "r2scan_gap_at_one_k_point_ev": 0.405, "largest_force_left_ev_angstrom": 0.316, "structure_from_learned_potential": {"lattice_angstrom": [[9.228, 5.328, 0.0], [-9.228, 5.328, 0.0], [0.0, 0.0, 49.27]], "sites_fractional": [["Si", 0.0, 0.5059, 0.5552], ["Si", 0.1658, 0.8433, 0.5577], ["Si", 0.9943, 0.0009, 0.558], ["Si", 0.1665, 0.3368, 0.5587], ["Si", 0.3319, 0.6739, 0.5568], ["Si", 0.3374, 0.1713, 0.5576], ["Si", 0.4999, 0.5023, 0.558], ["Si", 0.6605, 0.8347, 0.5541], ["Si", 0.5013, 0.0057, 0.5581], ["Si", 0.6676, 0.3374, 0.5532], ["Si", 0.8334, 0.6724, 0.5546], ["Si", 0.8327, 0.1707, 0.559], ["C", 0.1648, 0.6723, 0.544], ["C", 0.3344, 0.0051, 0.544], ["C", 0.1657, 0.1687, 0.5453], ["C", 0.3326, 0.5032, 0.5449], ["C", 0.4966, 0.8368, 0.5422], ["C", 0.5, 0.3374, 0.5432], ["C", 0.6648, 0.6682, 0.5434], ["C", 0.8311, 0.0039, 0.544], ["C", 0.6686, 0.1705, 0.5437], ["C", 0.8349, 0.5055, 0.5419], ["C", 0.9983, 0.8386, 0.5434], ["C", 0.0001, 0.337, 0.5449], ["Si", 0.1666, 0.6679, 0.5055], ["Si", 0.3336, 0.0008, 0.5059], ["Si", 0.1665, 0.1669, 0.5063], ["Si", 0.3332, 0.5004, 0.5061], ["Si", 0.4989, 0.834, 0.5049], ["Si", 0.4992, 0.3336, 0.5051], ["Si", 0.6658, 0.6664, 0.5051], ["Si", 0.8332, 0.0013, 0.5056], ["Si", 0.6669, 0.1663, 0.5055], ["Si", 0.8341, 0.5011, 0.5043], ["Si", 0.0, 0.8348, 0.5053], ["Si", 0.0001, 0.3337, 0.5059], ["C", 0.1667, 0.5, 0.4924], ["C", 0.3333, 0.8333, 0.4924], ["C", 0.1667, 1.0, 0.4924], ["C", 0.3333, 0.3333, 0.4924], ["C", 0.5, 0.6667, 0.4924], ["C", 0.5, 0.1667, 0.4924], ["C", 0.6667, 0.5, 0.4924], ["C", 0.8333, 0.8333, 0.4924], ["C", 0.6667, 1.0, 0.4924], ["C", 0.8333, 0.3333, 0.4924], ["C", 0.0, 0.6667, 0.4924], ["C", 0.0, 0.1667, 0.4924], ["Si", 0.1667, 0.5, 0.454], ["Si", 0.3333, 0.8333, 0.454], ["Si", 0.1667, 1.0, 0.454], ["Si", 0.3333, 0.3333, 0.454], ["Si", 0.5, 0.6667, 0.454], ["Si", 0.5, 0.1667, 0.454], ["Si", 0.6667, 0.5, 0.454], ["Si", 0.8333, 0.8333, 0.454], ["Si", 0.6667, 1.0, 0.454], ["Si", 0.8333, 0.3333, 0.454], ["Si", 0.0, 0.6667, 0.454], ["Si", 0.0, 0.1667, 0.454], ["C", 0.1667, 0.6667, 0.4412], ["C", 0.3333, 0.0, 0.4412], ["C", 0.1667, 0.1667, 0.4412], ["C", 0.3333, 0.5, 0.4412], ["C", 0.5, 0.8333, 0.4412], ["C", 0.5, 0.3333, 0.4412], ["C", 0.6667, 0.6667, 0.4412], ["C", 0.8333, 0.0, 0.4412], ["C", 0.6667, 0.1667, 0.4412], ["C", 0.8333, 0.5, 0.4412], ["C", 0.0, 0.8333, 0.4412], ["C", 0.0, 0.3333, 0.4412], ["Si", 0.1667, 0.6667, 0.4029], ["Si", 0.3333, 0.0, 0.4029], ["Si", 0.1667, 0.1667, 0.4029], ["Si", 0.3333, 0.5, 0.4029], ["Si", 0.5, 0.8333, 0.4029], ["Si", 0.5, 0.3333, 0.4029], ["Si", 0.6667, 0.6667, 0.4029], ["Si", 0.8333, 0.0, 0.4029], ["Si", 0.6667, 0.1667, 0.4029], ["Si", 0.8333, 0.5, 0.4029], ["Si", 0.0, 0.8333, 0.4029], ["Si", 0.0, 0.3333, 0.4029], ["C", 1.0, 0.5, 0.3902], ["C", 0.1667, 0.8333, 0.3902], ["C", 0.0, 0.0, 0.3902], ["C", 0.1667, 0.3333, 0.3902], ["C", 0.3333, 0.6667, 0.3902], ["C", 0.3333, 0.1667, 0.3902], ["C", 0.5, 0.5, 0.3902], ["C", 0.6667, 0.8333, 0.3902], ["C", 0.5, 1.0, 0.3902], ["C", 0.6667, 0.3333, 0.3902], ["C", 0.8333, 0.6667, 0.3902], ["C", 0.8333, 0.1667, 0.3902], ["Si", 1.0, 0.5, 0.3518], ["Si", 0.1667, 0.8333, 0.3518], ["Si", 0.0, 0.0, 0.3518], ["Si", 0.1667, 0.3333, 0.3518], ["Si", 0.3333, 0.6667, 0.3518], ["Si", 0.3333, 0.1667, 0.3518], ["Si", 0.5, 0.5, 0.3518], ["Si", 0.6667, 0.8333, 0.3518], ["Si", 0.5, 1.0, 0.3518], ["Si", 0.6667, 0.3333, 0.3518], ["Si", 0.8333, 0.6667, 0.3518], ["Si", 0.8333, 0.1667, 0.3518], ["C", 0.1667, 0.6667, 0.339], ["C", 0.3333, 0.0, 0.339], ["C", 0.1667, 0.1667, 0.339], ["C", 0.3333, 0.5, 0.339], ["C", 0.5, 0.8333, 0.339], ["C", 0.5, 0.3333, 0.339], ["C", 0.6667, 0.6667, 0.339], ["C", 0.8333, 0.0, 0.339], ["C", 0.6667, 0.1667, 0.339], ["C", 0.8333, 0.5, 0.339], ["C", 0.0, 0.8333, 0.339], ["C", 0.0, 0.3333, 0.339], ["H", 0.1667, 0.6667, 0.3173], ["H", 0.3333, 0.0, 0.3173], ["H", 0.1667, 0.1667, 0.3173], ["H", 0.3333, 0.5, 0.3173], ["H", 0.5, 0.8333, 0.3173], ["H", 0.5, 0.3333, 0.3173], ["H", 0.6667, 0.6667, 0.3173], ["H", 0.8333, 0.0, 0.3173], ["H", 0.6667, 0.1667, 0.3173], ["H", 0.8333, 0.5, 0.3173], ["H", 0.0, 0.8333, 0.3173], ["H", 0.0, 0.3333, 0.3173], ["Si", 0.0038, 0.5041, 0.0004], ["Si", 0.1718, 0.8338, 0.9988], ["Si", 0.9981, 0.0017, 0.0096], ["Si", 0.1641, 0.3337, 0.9992], ["Si", 0.3355, 0.6649, 0.9983], ["Si", 0.3299, 0.1631, 0.9987], ["Si", 0.499, 0.4967, 0.9988], ["Si", 0.6655, 0.8332, 0.9987], ["Si", 0.5048, 0.0063, 0.9946], ["Si", 0.6721, 0.3399, 0.9986], ["Si", 0.8341, 0.6709, 1.0], ["Si", 0.8329, 0.1687, 0.0007], ["C", 0.1711, 0.6697, 0.0127], ["C", 0.3352, 0.0004, 0.0115], ["C", 0.1666, 0.1686, 0.0133], ["C", 0.333, 0.498, 0.0123], ["C", 0.501, 0.836, 0.011], ["C", 0.4981, 0.331, 0.012], ["C", 0.6656, 0.6666, 0.0123], ["C", 0.83, 0.9988, 0.0139], ["C", 0.6668, 0.1695, 0.0121], ["C", 0.8369, 0.5062, 0.0129], ["C", 0.0038, 0.8358, 0.013], ["C", 0.0006, 0.3349, 0.0132], ["Si", 0.1685, 0.6678, 0.0507], ["Si", 0.3351, 0.0, 0.05], ["Si", 0.1682, 0.1684, 0.052], ["Si", 0.3334, 0.5002, 0.0505], ["Si", 0.4997, 0.834, 0.0497], ["Si", 0.4999, 0.3325, 0.0503], ["Si", 0.6653, 0.6658, 0.0506], ["Si", 0.8312, 0.9995, 0.0522], ["Si", 0.6657, 0.167, 0.0502], ["Si", 0.8333, 0.5004, 0.0508], ["Si", 0.0011, 0.8326, 0.0519], ["Si", 0.0002, 0.3343, 0.051], ["C", 0.1667, 0.5, 0.0638], ["C", 0.3333, 0.8333, 0.0638], ["C", 0.1667, 1.0, 0.0638], ["C", 0.3333, 0.3333, 0.0638], ["C", 0.5, 0.6667, 0.0638], ["C", 0.5, 0.1667, 0.0638], ["C", 0.6667, 0.5, 0.0638], ["C", 0.8333, 0.8333, 0.0638], ["C", 0.6667, 1.0, 0.0638], ["C", 0.8333, 0.3333, 0.0638], ["C", 0.0, 0.6667, 0.0638], ["C", 0.0, 0.1667, 0.0638], ["Si", 0.1667, 0.5, 0.1022], ["Si", 0.3333, 0.8333, 0.1022], ["Si", 0.1667, 1.0, 0.1022], ["Si", 0.3333, 0.3333, 0.1022], ["Si", 0.5, 0.6667, 0.1022], ["Si", 0.5, 0.1667, 0.1022], ["Si", 0.6667, 0.5, 0.1022], ["Si", 0.8333, 0.8333, 0.1022], ["Si", 0.6667, 1.0, 0.1022], ["Si", 0.8333, 0.3333, 0.1022], ["Si", 0.0, 0.6667, 0.1022], ["Si", 0.0, 0.1667, 0.1022], ["C", 0.1667, 0.6667, 0.115], ["C", 0.3333, 0.0, 0.115], ["C", 0.1667, 0.1667, 0.115], ["C", 0.3333, 0.5, 0.115], ["C", 0.5, 0.8333, 0.115], ["C", 0.5, 0.3333, 0.115], ["C", 0.6667, 0.6667, 0.115], ["C", 0.8333, 0.0, 0.115], ["C", 0.6667, 0.1667, 0.115], ["C", 0.8333, 0.5, 0.115], ["C", 0.0, 0.8333, 0.115], ["C", 0.0, 0.3333, 0.115], ["Si", 0.1667, 0.6667, 0.1533], ["Si", 0.3333, 0.0, 0.1533], ["Si", 0.1667, 0.1667, 0.1533], ["Si", 0.3333, 0.5, 0.1533], ["Si", 0.5, 0.8333, 0.1533], ["Si", 0.5, 0.3333, 0.1533], ["Si", 0.6667, 0.6667, 0.1533], ["Si", 0.8333, 0.0, 0.1533], ["Si", 0.6667, 0.1667, 0.1533], ["Si", 0.8333, 0.5, 0.1533], ["Si", 0.0, 0.8333, 0.1533], ["Si", 0.0, 0.3333, 0.1533], ["C", 1.0, 0.5, 0.166], ["C", 0.1667, 0.8333, 0.166], ["C", 0.0, 0.0, 0.166], ["C", 0.1667, 0.3333, 0.166], ["C", 0.3333, 0.6667, 0.166], ["C", 0.3333, 0.1667, 0.166], ["C", 0.5, 0.5, 0.166], ["C", 0.6667, 0.8333, 0.166], ["C", 0.5, 1.0, 0.166], ["C", 0.6667, 0.3333, 0.166], ["C", 0.8333, 0.6667, 0.166], ["C", 0.8333, 0.1667, 0.166], ["Si", 1.0, 0.5, 0.2044], ["Si", 0.1667, 0.8333, 0.2044], ["Si", 0.0, 0.0, 0.2044], ["Si", 0.1667, 0.3333, 0.2044], ["Si", 0.3333, 0.6667, 0.2044], ["Si", 0.3333, 0.1667, 0.2044], ["Si", 0.5, 0.5, 0.2044], ["Si", 0.6667, 0.8333, 0.2044], ["Si", 0.5, 1.0, 0.2044], ["Si", 0.6667, 0.3333, 0.2044], ["Si", 0.8333, 0.6667, 0.2044], ["Si", 0.8333, 0.1667, 0.2044], ["C", 0.1667, 0.6667, 0.2172], ["C", 0.3333, 0.0, 0.2172], ["C", 0.1667, 0.1667, 0.2172], ["C", 0.3333, 0.5, 0.2172], ["C", 0.5, 0.8333, 0.2172], ["C", 0.5, 0.3333, 0.2172], ["C", 0.6667, 0.6667, 0.2172], ["C", 0.8333, 0.0, 0.2172], ["C", 0.6667, 0.1667, 0.2172], ["C", 0.8333, 0.5, 0.2172], ["C", 0.0, 0.8333, 0.2172], ["C", 0.0, 0.3333, 0.2172], ["H", 0.1667, 0.6667, 0.2389], ["H", 0.3333, 0.0, 0.2389], ["H", 0.1667, 0.1667, 0.2389], ["H", 0.3333, 0.5, 0.2389], ["H", 0.5, 0.8333, 0.2389], ["H", 0.5, 0.3333, 0.2389], ["H", 0.6667, 0.6667, 0.2389], ["H", 0.8333, 0.0, 0.2389], ["H", 0.6667, 0.1667, 0.2389], ["H", 0.8333, 0.5, 0.2389], ["H", 0.0, 0.8333, 0.2389], ["H", 0.0, 0.3333, 0.2389], ["Ca", 0.8395, 0.2383, 0.877], ["Si", 0.9418, 0.1934, 0.7421], ["O", 0.4683, 0.3567, 0.7506], ["N", 0.9511, 0.3572, 0.7443], ["O", 0.5027, 0.4966, 0.591], ["O", 0.314, 0.4285, 0.834], ["O", 0.3011, 0.1498, 0.9661], ["O", 0.5374, 0.8331, 0.6321], ["O", 0.1567, 0.3201, 0.9665], ["O", 0.9786, 0.5129, 0.5901], ["O", 0.6832, 0.3611, 0.9665], ["Ca", 0.3263, 0.4653, 0.9382], ["O", 0.2503, 0.7696, 0.6734], ["Si", 0.62, 0.285, 0.8187], ["O", 0.0428, 0.2335, 0.8098], ["O", 0.6813, 0.8433, 0.9659], ["Si", 0.8288, 0.5596, 0.8453], ["O", 0.843, 0.1761, 0.5921], ["O", 0.8897, 0.3301, 0.6892], ["O", 0.909, 0.1557, 0.9109], ["O", 0.1219, 0.2425, 0.7369], ["O", 0.0689, 0.3417, 0.8589], ["Ca", 0.341, 0.5208, 0.6163], ["O", 0.0812, 0.2344, 0.6829], ["O", 0.1374, 0.571, 0.7915], ["Ca", 0.2099, 0.5215, 0.7525], ["O", 0.7799, 0.6029, 0.9069], ["Ca", 0.9764, 0.3247, 0.9427], ["Si", 0.4113, 0.4731, 0.6728], ["N", 0.0046, 0.8848, 0.9065], ["Si", 0.8264, 0.5106, 0.5997], ["Si", 0.4976, 0.8447, 0.6005], ["Ca", 0.9029, 0.3458, 0.7955], ["O", 0.1541, 0.8535, 0.5899], ["O", 0.6786, 0.3279, 0.788], ["Ca", 0.6971, 0.73, 0.8234], ["O", 0.3567, 0.3614, 0.6477], ["O", 0.1388, 0.5373, 0.7048], ["Ca", 0.2582, 0.1317, 0.7536], ["Si", 0.5767, 0.814, 0.8829], ["N", 0.3555, 0.4007, 0.7046], ["N", 0.5069, 0.015, 0.9603], ["O", 0.6445, 0.5878, 0.722], ["O", 0.4447, 0.6006, 0.7491], ["O", 0.7935, 0.9713, 0.8186], ["O", 0.2216, 0.7511, 0.8365], ["Ca", 0.5091, 0.8625, 0.673], ["O", 0.6305, 0.8009, 0.7012], ["O", 0.9789, 0.9966, 0.5911], ["O", 0.86, 0.7773, 0.6884], ["O", 0.4335, 0.7225, 0.902], ["Si", 0.1096, 0.6709, 0.8119], ["O", 0.8567, 0.1, 0.7142], ["Ca", 0.2025, 0.9811, 0.833], ["O", 0.2112, 0.0975, 0.7083], ["Si", 0.9068, 0.1857, 0.6847], ["Si", 0.1934, 0.2368, 0.7059], ["O", 0.6899, 0.3618, 0.5866], ["O", 0.7114, 0.7941, 0.8955], ["Si", 0.858, 0.7692, 0.8892], ["Si", 0.2035, 0.5995, 0.6736], ["O", 0.3569, 0.5949, 0.67], ["O", 0.5352, 0.7514, 0.8515], ["O", 0.8208, 0.7371, 0.7785], ["Ca", 0.17, 0.7195, 0.6186], ["O", 0.1577, 0.8279, 0.9653], ["Si", 0.927, 0.0669, 0.7982], ["O", 0.1699, 0.1565, 0.8488], ["O", 0.827, 0.1115, 0.6571], ["N", 0.8622, 0.0789, 0.7679], ["N", 0.8516, 0.7199, 0.8553], ["O", 0.7259, 0.2294, 0.832], ["O", 0.015, 0.5113, 0.968], ["O", 0.9144, 0.5644, 0.7197], ["O", 0.452, 0.1641, 0.826], ["O", 0.8585, 0.4079, 0.9172], ["Ca", 0.9641, 0.6331, 0.9402], ["O", 0.8303, 0.6545, 0.5884], ["Ca", 0.0772, 0.9762, 0.95], ["Si", 0.4707, 0.4838, 0.7326], ["O", 0.8367, 0.153, 0.9687], ["Ca", 0.6708, 0.6702, 0.9413], ["Ca", 0.2842, 0.5892, 0.8593], ["O", 0.3328, 0.6526, 0.9654], ["Ca", 0.5941, 0.987, 0.8352], ["N", 0.5147, 0.0024, 0.5921], ["Ca", 0.5292, 0.3426, 0.6189], ["Ca", 0.7933, 0.9772, 0.6169], ["Ca", 0.7044, 0.8353, 0.745], ["Ca", 0.17, 0.1516, 0.6132], ["O", 0.0709, 0.8916, 0.7491], ["O", 0.1135, 0.5151, 0.6472], ["O", 0.8012, 0.4721, 0.6309], ["Ca", 0.9101, 0.3301, 0.6281], ["O", 0.8511, 0.7024, 0.9674], ["O", 0.6284, 0.9859, 0.8807], ["Si", 0.1519, 0.2919, 0.8376], ["O", 0.0398, 0.9993, 0.7952], ["Si", 0.6918, 0.6932, 0.6932], ["Si", 0.9625, 0.4469, 0.7146], ["Si", 0.757, 0.442, 0.8988], ["Ca", 0.7047, 0.0136, 0.9362], ["Ca", 0.0862, 0.1412, 0.8928], ["O", 0.0978, 0.804, 0.7971], ["O", 0.1662, 0.3371, 0.5923], ["Ca", 0.7298, 0.4776, 0.7526], ["O", 0.8449, 0.4672, 0.8697], ["N", 0.3381, 0.6945, 0.5915], ["Ca", 0.4265, 0.3337, 0.8657], ["O", 0.6596, 0.4492, 0.8334], ["O", 0.3534, 0.1853, 0.5907], ["O", 0.5877, 0.5737, 0.6704], ["O", 0.3048, 0.332, 0.9018], ["O", 0.6369, 0.8247, 0.5872], ["Ca", 0.5029, 0.2227, 0.9414], ["Si", 0.9948, 0.8455, 0.778], ["Ca", 0.0625, 0.8186, 0.705], ["O", 0.5009, 0.4961, 0.9657], ["O", 0.5911, 0.3207, 0.8963], ["O", 0.9393, 0.5607, 0.8218], ["Ca", 0.3391, 0.8191, 0.94]]}, "structure_after_r2scan": {"lattice_angstrom": [[9.228, 5.328, 0.0], [-9.228, 5.328, 0.0], [0.0, 0.0, 49.27]], "sites_fractional": [["Si", 0.0004, 0.5029, 0.5543], ["Si", 0.1653, 0.8398, 0.5576], ["Si", 0.9937, 0.9974, 0.5574], ["Si", 0.165, 0.3339, 0.5587], ["Si", 0.3313, 0.6703, 0.5567], ["Si", 0.3355, 0.1671, 0.5569], ["Si", 0.5007, 0.4985, 0.5577], ["Si", 0.6591, 0.8308, 0.5541], ["Si", 0.5001, 0.0027, 0.558], ["Si", 0.6683, 0.3347, 0.5529], ["Si", 0.8335, 0.669, 0.5548], ["Si", 0.8318, 0.1677, 0.5579], ["C", 0.1652, 0.67, 0.5439], ["C", 0.3335, 0.0018, 0.5439], ["C", 0.1648, 0.1667, 0.5453], ["C", 0.3325, 0.5003, 0.5452], ["C", 0.4961, 0.8343, 0.5423], ["C", 0.5, 0.334, 0.5432], ["C", 0.6653, 0.6658, 0.5437], ["C", 0.8296, 0.0001, 0.544], ["C", 0.6672, 0.1675, 0.5436], ["C", 0.8348, 0.503, 0.5418], ["C", 0.9981, 0.8353, 0.5435], ["C", 0.9999, 0.3344, 0.5446], ["Si", 0.1669, 0.6677, 0.5053], ["Si", 0.3335, 0.0001, 0.5057], ["Si", 0.1663, 0.1665, 0.5061], ["Si", 0.3331, 0.4998, 0.506], ["Si", 0.4987, 0.8336, 0.5049], ["Si", 0.4993, 0.3331, 0.505], ["Si", 0.6661, 0.6661, 0.5051], ["Si", 0.8327, 0.0003, 0.5055], ["Si", 0.6664, 0.1657, 0.5053], ["Si", 0.8341, 0.5008, 0.5042], ["Si", 0.9999, 0.8341, 0.5053], ["Si", 0.0002, 0.3332, 0.5056], ["C", 0.1667, 0.5, 0.4924], ["C", 0.3333, 0.8333, 0.4924], ["C", 0.1667, 1.0, 0.4924], ["C", 0.3333, 0.3333, 0.4924], ["C", 0.5, 0.6667, 0.4924], ["C", 0.5, 0.1667, 0.4924], ["C", 0.6667, 0.5, 0.4924], ["C", 0.8333, 0.8333, 0.4924], ["C", 0.6667, 1.0, 0.4924], ["C", 0.8333, 0.3333, 0.4924], ["C", 0.0, 0.6667, 0.4924], ["C", 0.0, 0.1667, 0.4924], ["Si", 0.1667, 0.5, 0.454], ["Si", 0.3333, 0.8333, 0.454], ["Si", 0.1667, 1.0, 0.454], ["Si", 0.3333, 0.3333, 0.454], ["Si", 0.5, 0.6667, 0.454], ["Si", 0.5, 0.1667, 0.454], ["Si", 0.6667, 0.5, 0.454], ["Si", 0.8333, 0.8333, 0.454], ["Si", 0.6667, 1.0, 0.454], ["Si", 0.8333, 0.3333, 0.454], ["Si", 0.0, 0.6667, 0.454], ["Si", 0.0, 0.1667, 0.454], ["C", 0.1667, 0.6667, 0.4412], ["C", 0.3333, 0.0, 0.4412], ["C", 0.1667, 0.1667, 0.4412], ["C", 0.3333, 0.5, 0.4412], ["C", 0.5, 0.8333, 0.4412], ["C", 0.5, 0.3333, 0.4412], ["C", 0.6667, 0.6667, 0.4412], ["C", 0.8333, 0.0, 0.4412], ["C", 0.6667, 0.1667, 0.4412], ["C", 0.8333, 0.5, 0.4412], ["C", 0.0, 0.8333, 0.4412], ["C", 0.0, 0.3333, 0.4412], ["Si", 0.1667, 0.6667, 0.4029], ["Si", 0.3333, 0.0, 0.4029], ["Si", 0.1667, 0.1667, 0.4029], ["Si", 0.3333, 0.5, 0.4029], ["Si", 0.5, 0.8333, 0.4029], ["Si", 0.5, 0.3333, 0.4029], ["Si", 0.6667, 0.6667, 0.4029], ["Si", 0.8333, 0.0, 0.4029], ["Si", 0.6667, 0.1667, 0.4029], ["Si", 0.8333, 0.5, 0.4029], ["Si", 0.0, 0.8333, 0.4029], ["Si", 0.0, 0.3333, 0.4029], ["C", 1.0, 0.5, 0.3902], ["C", 0.1667, 0.8333, 0.3902], ["C", 0.0, 0.0, 0.3902], ["C", 0.1667, 0.3333, 0.3902], ["C", 0.3333, 0.6667, 0.3902], ["C", 0.3333, 0.1667, 0.3902], ["C", 0.5, 0.5, 0.3902], ["C", 0.6667, 0.8333, 0.3902], ["C", 0.5, 1.0, 0.3902], ["C", 0.6667, 0.3333, 0.3902], ["C", 0.8333, 0.6667, 0.3902], ["C", 0.8333, 0.1667, 0.3902], ["Si", 1.0, 0.5, 0.3518], ["Si", 0.1667, 0.8333, 0.3518], ["Si", 0.0, 0.0, 0.3518], ["Si", 0.1667, 0.3333, 0.3518], ["Si", 0.3333, 0.6667, 0.3518], ["Si", 0.3333, 0.1667, 0.3518], ["Si", 0.5, 0.5, 0.3518], ["Si", 0.6667, 0.8333, 0.3518], ["Si", 0.5, 1.0, 0.3518], ["Si", 0.6667, 0.3333, 0.3518], ["Si", 0.8333, 0.6667, 0.3518], ["Si", 0.8333, 0.1667, 0.3518], ["C", 0.1667, 0.6667, 0.339], ["C", 0.3333, 0.0, 0.339], ["C", 0.1667, 0.1667, 0.339], ["C", 0.3333, 0.5, 0.339], ["C", 0.5, 0.8333, 0.339], ["C", 0.5, 0.3333, 0.339], ["C", 0.6667, 0.6667, 0.339], ["C", 0.8333, 0.0, 0.339], ["C", 0.6667, 0.1667, 0.339], ["C", 0.8333, 0.5, 0.339], ["C", 0.0, 0.8333, 0.339], ["C", 0.0, 0.3333, 0.339], ["H", 0.1667, 0.6667, 0.3173], ["H", 0.3333, 0.0, 0.3173], ["H", 0.1667, 0.1667, 0.3173], ["H", 0.3333, 0.5, 0.3173], ["H", 0.5, 0.8333, 0.3173], ["H", 0.5, 0.3333, 0.3173], ["H", 0.6667, 0.6667, 0.3173], ["H", 0.8333, 0.0, 0.3173], ["H", 0.6667, 0.1667, 0.3173], ["H", 0.8333, 0.5, 0.3173], ["H", 0.0, 0.8333, 0.3173], ["H", 0.0, 0.3333, 0.3173], ["Si", 0.0089, 0.4993, 0.0004], ["Si", 0.1714, 0.8292, 0.9997], ["Si", 0.9997, 0.0022, 0.0093], ["Si", 0.1668, 0.3323, 0.9992], ["Si", 0.3372, 0.6628, 0.9986], ["Si", 0.3264, 0.1579, 0.9981], ["Si", 0.5011, 0.4963, 0.9985], ["Si", 0.6666, 0.833, 0.999], ["Si", 0.5018, 0.002, 0.9954], ["Si", 0.6703, 0.3364, 0.9995], ["Si", 0.835, 0.6745, 0.9999], ["Si", 0.8336, 0.1677, 0.001], ["C", 0.172, 0.666, 0.0129], ["C", 0.3343, 0.998, 0.0117], ["C", 0.168, 0.1678, 0.0132], ["C", 0.3352, 0.4969, 0.0121], ["C", 0.5015, 0.8345, 0.0111], ["C", 0.4972, 0.3284, 0.0113], ["C", 0.666, 0.6659, 0.0122], ["C", 0.8311, 0.9984, 0.0137], ["C", 0.6667, 0.1675, 0.0121], ["C", 0.8394, 0.5062, 0.0116], ["C", 0.0044, 0.8356, 0.0129], ["C", 0.0019, 0.3315, 0.0134], ["Si", 0.1687, 0.6669, 0.0509], ["Si", 0.3349, 0.9998, 0.0502], ["Si", 0.168, 0.168, 0.052], ["Si", 0.3337, 0.4998, 0.0505], ["Si", 0.4997, 0.8335, 0.0499], ["Si", 0.4991, 0.3317, 0.0502], ["Si", 0.6652, 0.6656, 0.0507], ["Si", 0.8316, 0.9995, 0.0523], ["Si", 0.6656, 0.1666, 0.0504], ["Si", 0.8341, 0.5009, 0.0505], ["Si", 0.001, 0.833, 0.0521], ["Si", 0.0005, 0.3337, 0.0512], ["C", 0.1667, 0.5, 0.0638], ["C", 0.3333, 0.8333, 0.0638], ["C", 0.1667, 1.0, 0.0638], ["C", 0.3333, 0.3333, 0.0638], ["C", 0.5, 0.6667, 0.0638], ["C", 0.5, 0.1667, 0.0638], ["C", 0.6667, 0.5, 0.0638], ["C", 0.8333, 0.8333, 0.0638], ["C", 0.6667, 1.0, 0.0638], ["C", 0.8333, 0.3333, 0.0638], ["C", 0.0, 0.6667, 0.0638], ["C", 0.0, 0.1667, 0.0638], ["Si", 0.1667, 0.5, 0.1022], ["Si", 0.3333, 0.8333, 0.1022], ["Si", 0.1667, 1.0, 0.1022], ["Si", 0.3333, 0.3333, 0.1022], ["Si", 0.5, 0.6667, 0.1022], ["Si", 0.5, 0.1667, 0.1022], ["Si", 0.6667, 0.5, 0.1022], ["Si", 0.8333, 0.8333, 0.1022], ["Si", 0.6667, 1.0, 0.1022], ["Si", 0.8333, 0.3333, 0.1022], ["Si", 0.0, 0.6667, 0.1022], ["Si", 0.0, 0.1667, 0.1022], ["C", 0.1667, 0.6667, 0.115], ["C", 0.3333, 0.0, 0.115], ["C", 0.1667, 0.1667, 0.115], ["C", 0.3333, 0.5, 0.115], ["C", 0.5, 0.8333, 0.115], ["C", 0.5, 0.3333, 0.115], ["C", 0.6667, 0.6667, 0.115], ["C", 0.8333, 0.0, 0.115], ["C", 0.6667, 0.1667, 0.115], ["C", 0.8333, 0.5, 0.115], ["C", 0.0, 0.8333, 0.115], ["C", 0.0, 0.3333, 0.115], ["Si", 0.1667, 0.6667, 0.1533], ["Si", 0.3333, 0.0, 0.1533], ["Si", 0.1667, 0.1667, 0.1533], ["Si", 0.3333, 0.5, 0.1533], ["Si", 0.5, 0.8333, 0.1533], ["Si", 0.5, 0.3333, 0.1533], ["Si", 0.6667, 0.6667, 0.1533], ["Si", 0.8333, 0.0, 0.1533], ["Si", 0.6667, 0.1667, 0.1533], ["Si", 0.8333, 0.5, 0.1533], ["Si", 0.0, 0.8333, 0.1533], ["Si", 0.0, 0.3333, 0.1533], ["C", 1.0, 0.5, 0.166], ["C", 0.1667, 0.8333, 0.166], ["C", 0.0, 0.0, 0.166], ["C", 0.1667, 0.3333, 0.166], ["C", 0.3333, 0.6667, 0.166], ["C", 0.3333, 0.1667, 0.166], ["C", 0.5, 0.5, 0.166], ["C", 0.6667, 0.8333, 0.166], ["C", 0.5, 1.0, 0.166], ["C", 0.6667, 0.3333, 0.166], ["C", 0.8333, 0.6667, 0.166], ["C", 0.8333, 0.1667, 0.166], ["Si", 1.0, 0.5, 0.2044], ["Si", 0.1667, 0.8333, 0.2044], ["Si", 0.0, 0.0, 0.2044], ["Si", 0.1667, 0.3333, 0.2044], ["Si", 0.3333, 0.6667, 0.2044], ["Si", 0.3333, 0.1667, 0.2044], ["Si", 0.5, 0.5, 0.2044], ["Si", 0.6667, 0.8333, 0.2044], ["Si", 0.5, 1.0, 0.2044], ["Si", 0.6667, 0.3333, 0.2044], ["Si", 0.8333, 0.6667, 0.2044], ["Si", 0.8333, 0.1667, 0.2044], ["C", 0.1667, 0.6667, 0.2172], ["C", 0.3333, 0.0, 0.2172], ["C", 0.1667, 0.1667, 0.2172], ["C", 0.3333, 0.5, 0.2172], ["C", 0.5, 0.8333, 0.2172], ["C", 0.5, 0.3333, 0.2172], ["C", 0.6667, 0.6667, 0.2172], ["C", 0.8333, 0.0, 0.2172], ["C", 0.6667, 0.1667, 0.2172], ["C", 0.8333, 0.5, 0.2172], ["C", 0.0, 0.8333, 0.2172], ["C", 0.0, 0.3333, 0.2172], ["H", 0.1667, 0.6667, 0.2389], ["H", 0.3333, 0.0, 0.2389], ["H", 0.1667, 0.1667, 0.2389], ["H", 0.3333, 0.5, 0.2389], ["H", 0.5, 0.8333, 0.2389], ["H", 0.5, 0.3333, 0.2389], ["H", 0.6667, 0.6667, 0.2389], ["H", 0.8333, 0.0, 0.2389], ["H", 0.6667, 0.1667, 0.2389], ["H", 0.8333, 0.5, 0.2389], ["H", 0.0, 0.8333, 0.2389], ["H", 0.0, 0.3333, 0.2389], ["Ca", 0.8318, 0.192, 0.8763], ["Si", 0.9523, 0.1451, 0.7404], ["O", 0.481, 0.3155, 0.7496], ["N", 0.9603, 0.3075, 0.745], ["O", 0.5048, 0.4879, 0.5908], ["O", 0.299, 0.3697, 0.8302], ["O", 0.2933, 0.1375, 0.9653], ["O", 0.5321, 0.8272, 0.633], ["O", 0.1657, 0.3201, 0.9663], ["O", 0.9829, 0.5084, 0.5893], ["O", 0.6798, 0.3555, 0.9668], ["Ca", 0.3351, 0.4686, 0.9381], ["O", 0.2672, 0.7456, 0.682], ["Si", 0.6307, 0.2468, 0.818], ["O", 0.0286, 0.1684, 0.8084], ["O", 0.6837, 0.8442, 0.9661], ["Si", 0.8417, 0.5167, 0.8449], ["O", 0.8414, 0.1712, 0.5911], ["O", 0.9055, 0.3, 0.69], ["O", 0.9128, 0.1263, 0.9116], ["O", 0.137, 0.2029, 0.7366], ["O", 0.0538, 0.2776, 0.8569], ["Ca", 0.3497, 0.5151, 0.6156], ["O", 0.1045, 0.2069, 0.6824], ["O", 0.147, 0.5259, 0.7909], ["Ca", 0.2232, 0.4698, 0.7531], ["O", 0.7943, 0.5766, 0.9062], ["Ca", 0.986, 0.3064, 0.9415], ["Si", 0.4215, 0.4468, 0.6722], ["N", 0.0359, 0.8699, 0.9005], ["Si", 0.831, 0.505, 0.5998], ["Si", 0.494, 0.8398, 0.601], ["Ca", 0.9121, 0.3015, 0.7951], ["O", 0.1551, 0.8462, 0.59], ["O", 0.6918, 0.2868, 0.7873], ["Ca", 0.6937, 0.678, 0.8245], ["O", 0.3606, 0.3418, 0.6465], ["O", 0.1535, 0.4958, 0.7069], ["Ca", 0.2745, 0.093, 0.7533], ["Si", 0.5961, 0.7822, 0.8835], ["N", 0.3719, 0.3653, 0.7037], ["N", 0.4995, 0.0067, 0.9606], ["O", 0.658, 0.546, 0.7208], ["O", 0.4618, 0.5594, 0.7489], ["O", 0.7652, 0.9101, 0.8143], ["O", 0.2319, 0.6952, 0.8382], ["Ca", 0.5197, 0.8312, 0.6751], ["O", 0.6493, 0.7651, 0.7014], ["O", 0.9799, 0.9919, 0.5906], ["O", 0.8766, 0.7346, 0.6888], ["O", 0.4836, 0.7054, 0.9086], ["Si", 0.1233, 0.6211, 0.8132], ["O", 0.8766, 0.0665, 0.7112], ["Ca", 0.1276, 0.8829, 0.8427], ["O", 0.2285, 0.0617, 0.7081], ["Si", 0.932, 0.1635, 0.683], ["Si", 0.211, 0.2017, 0.7055], ["O", 0.6944, 0.3581, 0.5865], ["O", 0.744, 0.7762, 0.8918], ["Si", 0.8803, 0.7398, 0.8876], ["Si", 0.2183, 0.5772, 0.6767], ["O", 0.3712, 0.5719, 0.6719], ["O", 0.5366, 0.6998, 0.854], ["O", 0.8302, 0.6748, 0.7765], ["Ca", 0.165, 0.7047, 0.6173], ["O", 0.1558, 0.814, 0.9666], ["Si", 0.9118, 0.003, 0.7964], ["O", 0.1652, 0.1053, 0.8485], ["O", 0.8644, 0.1039, 0.6541], ["N", 0.871, 0.0177, 0.7643], ["N", 0.8763, 0.6837, 0.8536], ["O", 0.7294, 0.1831, 0.8314], ["O", 0.0252, 0.4945, 0.9677], ["O", 0.9333, 0.5269, 0.7227], ["O", 0.4648, 0.1388, 0.8262], ["O", 0.8098, 0.3376, 0.9184], ["Ca", 0.8776, 0.5377, 0.9486], ["O", 0.8321, 0.6479, 0.5888], ["Ca", 0.0627, 0.9326, 0.9486], ["Si", 0.4857, 0.4431, 0.7314], ["O", 0.8357, 0.1553, 0.9687], ["Ca", 0.6672, 0.6778, 0.9394], ["Ca", 0.2887, 0.5143, 0.8637], ["O", 0.3382, 0.6495, 0.9656], ["Ca", 0.5749, 0.9377, 0.8348], ["N", 0.5119, 0.9972, 0.5922], ["Ca", 0.5268, 0.3218, 0.6166], ["Ca", 0.7944, 0.9728, 0.6147], ["Ca", 0.707, 0.7756, 0.7451], ["Ca", 0.1669, 0.1443, 0.6132], ["O", 0.0937, 0.8552, 0.7523], ["O", 0.1299, 0.5099, 0.6493], ["O", 0.8187, 0.4667, 0.631], ["Ca", 0.9366, 0.3292, 0.6245], ["O", 0.851, 0.709, 0.9668], ["O", 0.6329, 0.949, 0.8786], ["Si", 0.1395, 0.2322, 0.8355], ["O", 0.013, 0.9243, 0.7993], ["Si", 0.708, 0.6565, 0.6924], ["Si", 0.977, 0.407, 0.7164], ["Si", 0.7427, 0.4042, 0.898], ["Ca", 0.6954, 0.0111, 0.938], ["Ca", 0.0958, 0.1303, 0.8925], ["O", 0.1, 0.7511, 0.8001], ["O", 0.1623, 0.3341, 0.5927], ["Ca", 0.745, 0.4434, 0.753], ["O", 0.839, 0.4205, 0.8706], ["N", 0.3372, 0.6872, 0.5917], ["Ca", 0.4188, 0.2849, 0.8598], ["O", 0.6755, 0.417, 0.8316], ["O", 0.3475, 0.177, 0.5901], ["O", 0.5985, 0.5426, 0.6696], ["O", 0.3005, 0.3578, 0.8942], ["O", 0.6312, 0.817, 0.5874], ["Ca", 0.499, 0.2077, 0.9423], ["Si", 0.0019, 0.7916, 0.7795], ["Ca", 0.0799, 0.7796, 0.7065], ["O", 0.5095, 0.498, 0.965], ["O", 0.5717, 0.3052, 0.8946], ["O", 0.9535, 0.506, 0.8235], ["Ca", 0.3243, 0.8059, 0.9413]]}, "definitions": "The barrier for holes is the channel's valence edge less the insulator's, and that for electrons is the insulator's conduction edge less the channel's. By our own rule, the glass's valence edge passes over one filled level for every 20 anions, which in oxides usually puts it 0.2 to 0.7 eV under the highest, and with nitrogen can put it further. Its conduction edge passes over up to as many empty levels that are spread over fewer than ten atoms.", "run_times": ["r²SCAN and HSE06 on the channel's crystal (8 atoms): 8 s on 16 vCPUs (Intel Xeon).", "melt, quench and vibrations of the glass with PET-MAD, 6 runs (117 atoms): 2,469 to 2,604 s each on 4 vCPUs (AMD EPYC).", "r²SCAN relaxation of the glass in the DFT code, 6 runs (117 atoms): 435 to 761 s each on 16 vCPUs (Intel Xeon).", "levels of the glass in the DFT code, once with HSE06 and twice with dielectric-dependent PBE0, 6 runs (117 atoms): 276 to 743 s each on 16 vCPUs (AMD EPYC, Intel Xeon).", "melt and quench of the insulator on the channel with PET-MAD, 10 runs (289 atoms): 979 to 1,492 s each on 16 vCPUs (AMD EPYC, Intel Xeon).", "r²SCAN relaxation of the stack in the DFT code, 10 runs (385 atoms): 269 to 804 s each on 16 vCPUs (AMD EPYC, Intel Xeon)."]}